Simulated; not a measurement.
{"formula": "NaAg3F6", "space_group": "Amm2", "property": "effective masses", "method": {"name": "r²SCAN without spin–orbit coupling or phonons, as the bare bands' conductivity masses, averaged over each edge's carriers at 300 K", "program": "The DFT code and BoltzTraP2 26.3.1"}, "notes": ["A carrier's mass is the harmonic mean over directions.", "The distance to the next band is the least at one k-point, among the states within 0.1 eV of the edge.", "The moments are held in their order, which a real crystal may have lost at 300 K. Another order, even of nearly the same energy, can halve or double a heavy mass.", "Values are capped at 50 mₑ. A heavier mass is only rough, and the interpolation's noise can make it far too light.", "The remaining notes are on the crystal's structure and ground state.", "r²SCAN can choose the wrong magnetic order, or give one to a crystal that really has none."], "caution": "Some of these results are doubtful; see the notes after them.", "structure": {"cell": {"a": 3.703, "b": 7.462, "c": 11.198}, "sites": [["Na", "2a", 0, 0, 0], ["Ag", "2a", 0, 0, 0.491], ["Ag", "4e", 0.5, 0.2403, 0.7435], ["F", "2b", 0.5, 0, 0.1563], ["F", "2b", 0.5, 0, 0.8579], ["F", "4d", 0, 0.2, 0.3661], ["F", "4d", 0, 0.2049, 0.6143]], "relaxed_in": "r²SCAN", "starting_structure": "a calculated one from the Alexandria database"}, "values": {"electron_mass_mₑ": 7.4, "electron_masses_by_direction_mₑ": {"along a": 4.1, "along c": 8.3, "along b": 23}, "electron_density_of_states_mass_mₑ": 6.1, "effective_density_of_conduction_states_at_300_K_per_cm3": 3.8e+20, "distance_to_the_next_conduction_band_of_its_spin_eV": 0.32, "hole_mass_mₑ": 7.0, "hole_masses_by_direction_mₑ": {"along b": 3.4, "along a": 7.8, "along c": "over 50"}, "hole_density_of_states_mass_mₑ": 6.0, "effective_density_of_valence_states_at_300_K_per_cm3": 3.7e+20, "distance_to_the_next_valence_band_of_its_spin_eV": 0.04}, "ground_state": {"method": "r²SCAN", "program": "dft", "energy_above_hull_meV_per_atom": 44, "magnetic_order": "antiferromagnetic"}, "notes_on_the_results": {"notes": ["Holes: 3.38 mₑ along b, 7.80 along a and 450 along c, with a harmonic mean of 7.04. Their density-of-states mass, with all bands and valleys, is 6.02 mₑ. At the edge's own wavevector, the next band of its spin lies 0.27 eV lower. Among the states within 0.1 eV of the edge, that vertical distance falls to about 0.04 eV.", "The gap of these bands, 0.21 eV, is well under HSE06's, 0.54, so their edges may be other states than the real ones, or have other shapes.", "The magnetic cell is twice as large as the crystal's primitive cell. That folds the bands, so the next band can be the same one, brought from another wavevector.", "The remaining notes are on the crystal's structure and ground state.", "The crystal's relaxation began in space group Cmmm with 10 atoms in the primitive cell, and didn't keep that symmetry.", "Without a U, the gap in r²SCAN of a compound with moments on an open d shell can be several times too narrow."], "on_the_method": {"known_error": "We have no test on magnets or on bands as narrow as its electrons' and holes', whose masses depend strongly on the functional, and whose real carriers often hop as small polarons."}}, "run_times": {"this_property": ["r²SCAN single point with band energies, 6 runs (20 atoms, 300 k-points, spin-polarised): from 19 s (bands at 1 k-point) to 1.8 min (bands at 320 k-points) on 16 vCPUs, summing to 6.5 min.", "BoltzTraP2, band interpolation and Boltzmann transport (20 atoms, 16 bands, 164 irreducible k-points): 5 s on 4 vCPUs (AMD EPYC).", "Together these used 1.8 vCPU-hours."]}}